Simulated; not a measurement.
{"material": "amorphous Si₆₉Al₃₁ oxynitride with 17% N", "family": "silicate glasses and oxynitrides", "design": {"base": "Si", "second": "Al", "second_percent": 31, "third": null, "third_percent": 0, "fourth": null, "fourth_percent": 0, "nitrogen": 17}, "nominal_atomic_percent": {"Al": 11.48, "N": 10.7, "O": 52.26, "Si": 25.55}, "method": "One cell of this glass, which learned potentials quenched from the melt and DFT then relaxed. One cell's values scatter about the glass's. Springs kept the hot anions from pairing. So fast a quench leaves more disorder than a real glass has, and the composition may really crystallise or unmix. VASP then calculated the cells in r²SCAN+rVV10 at one k-point, without spin. A cell counts as relaxed if no force is over 0.15 eV/Å. A learned potential proposes how the ions follow a strain or a field, and directions in which it slides are pinned. That can leave one cell's modulus a fifth too high. The moduli are Voigt's averages, an upper bound. Neighbours are counted within 1.32 times the cation's usual distance to its three nearest anions, and their means are over the cations. The mean bond length averages each kind of bond's median. The formation energy is from the elements' crystals and molecules, whose runs had their own cutoff and k-meshes, with no correction. The electrons' responses are plain r²SCAN's. The spectrum is of independent electrons on a finer mesh, with the empty bands raised by HSE06's shift. Tauc's line is fitted where α is 30,000 to 200,000 per cm, and no gap is given where it ends well below the cells' lowest transitions. The index is at 633 nm, from ε∞ in a finite field, with that spectrum's dispersion.", "check_against_measurements": {"summary": "Against measurements on dense films and bulk glasses of oxides and oxynitrides, this method's mean error, and its root-mean-square error in a change, were: density 1% low and 5% (45 cases); Young's modulus 18% low and 21% (29 cases); index 1% high and 3% (34 cases); dielectric constant κ 3% low and 37% (76 cases); Tauc gap 13% low and 23% (31 cases, and 1 with no value). Over amorphous materials of all sorts, they were 1% high and 2% for 50 bond lengths, and 1% high and 13% for 53 coordination numbers. No formation energy or thermal conductivity was compared.", "properties": {"density": {"bar": "met", "least_change_taken_as_resolved": "12%"}, "Young's modulus": {"bar": "missed, with an error in a change of 21% (23% among films), against a bar of 11% and 64% for predicting no change", "least_change_taken_as_resolved": "26%"}, "refractive index": {"bar": "missed, with an error in a change of 4.1% among films, against a bar of 3.5% and 19% for predicting no change", "least_change_taken_as_resolved": "7%"}, "dielectric constant κ": {"bar": "missed, with an error in a change of 37% (45% among films), against a bar of 15% and 90% for predicting no change", "least_change_taken_as_resolved": "57%"}, "Tauc gap": {"bar": "missed, with an error in a change of 23%, against a bar of 9% and 39% for predicting no change", "least_change_taken_as_resolved": "26%"}, "mean bond length": {"bar": "missed, with an error in a change of 2.7% among films, against a bar of 2% and 22% for predicting no change", "least_change_taken_as_resolved": "4%"}, "mean coordination number": {"bar": "missed, with an error in a change of 13% (15% among films), against a bar of 10% and 69% for predicting no change", "least_change_taken_as_resolved": "17%"}}}, "atoms_in_the_cell": {"Al": 12, "N": 10, "O": 51, "Si": 24}, "density_g_per_cm3": 2.763, "youngs_modulus_gpa": 122.717, "mean_coordination": 4.083, "mean_bond_length_angstrom": 1.699, "formation_energy_ev_per_atom": -2.644, "bulk_modulus_gpa": 77.438, "shear_modulus_gpa": 49.648, "failures": [], "structure_from_the_learned_potential": {"cubic_cell_side_angstrom": 10.563, "positions_angstrom": {"Al": [[3.934, 0.404, 3.704], [4.566, 1.173, 9.163], [3.452, 3.319, 7.899], [5.496, 4.34, 10.149], [1.724, 5.7, 2.606], [4.383, 7.009, 0.778], [10.093, 1.005, 6.616], [2.534, 8.299, 2.308], [0.981, 0.2, 3.559], [3.453, 2.325, 0.551], [10.146, 1.74, 9.073], [0.69, 3.85, 6.626]], "N": [[10.142, 2.388, 0.26], [6.386, 0.254, 6.695], [9.597, 7.888, 2.912], [9.679, 8.333, 8.089], [5.358, 0.11, 2.623], [4.485, 8.282, 2.251], [9.047, 8.716, 0.321], [7.989, 0.535, 1.274], [4.422, 4.622, 8.774], [4.134, 7.43, 9.545]], "O": [[7.236, 4.218, 10.168], [8.702, 1.368, 7.815], [2.507, 4.46, 3.547], [1.863, 8.888, 8.742], [0.307, 2.327, 7.561], [3.933, 0.094, 5.397], [6.979, 7.729, 2.632], [0.566, 9.401, 4.46], [7.374, 7.361, 6.585], [5.806, 5.943, 0.53], [6.488, 5.013, 5.963], [2.401, 3.802, 6.672], [6.167, 9.329, 0.432], [1.699, 1.752, 3.946], [2.851, 6.499, 1.529], [6.082, 9.132, 4.666], [10.484, 3.823, 5.027], [3.165, 2.303, 9.425], [4.31, 1.821, 7.357], [8.092, 5.762, 3.96], [4.017, 2.356, 3.206], [10.39, 0.061, 2.086], [9.934, 7.324, 5.561], [4.534, 0.942, 0.406], [6.636, 2.414, 2.381], [1.499, 7.149, 3.649], [6.248, 1.648, 9.031], [2.586, 10.103, 2.95], [4.663, 3.588, 1.069], [2.028, 2.766, 1.515], [0.441, 4.775, 1.833], [0.561, 10.234, 6.883], [7.638, 10.055, 9.113], [9.853, 1.312, 4.961], [4.192, 10.117, 8.309], [2.257, 6.157, 8.262], [5.792, 4.459, 3.502], [9.523, 2.454, 2.756], [7.931, 6.727, 9.514], [0.031, 0.086, 9.395], [7.522, 0.57, 4.05], [8.373, 5.912, 1.398], [5.394, 6.85, 4.597], [1.257, 4.308, 9.924], [8.533, 9.534, 5.886], [1.097, 8.536, 1.326], [10.546, 5.042, 7.701], [7.941, 3.251, 4.69], [3.445, 9.453, 0.295], [0.038, 6.6, 9.869], [4.721, 6.74, 7.075]], "Si": [[3.897, 6.189, 8.4], [2.416, 2.944, 3.207], [9.327, 7.571, 9.573], [0.642, 3.663, 0.71], [7.23, 0.733, 8.15], [3.364, 8.896, 9.312], [4.671, 0.373, 6.763], [9.477, 1.408, 1.516], [7.097, 4.608, 4.526], [4.819, 9.86, 1.215], [5.322, 3.266, 2.569], [5.994, 6.563, 6.113], [9.472, 2.774, 4.371], [10.156, 8.897, 1.611], [8.87, 8.063, 6.576], [0.885, 5.58, 8.897], [6.867, 0.822, 2.58], [7.149, 10.152, 5.297], [7.701, 9.8, 0.145], [0.125, 7.903, 4.245], [7.429, 5.725, 0.118], [0.425, 9.52, 8.295], [8.296, 6.809, 2.742], [5.666, 8.037, 3.519]]}}, "structure_relaxed_by_dft": {"cubic_cell_side_angstrom": 10.55, "positions_angstrom": {"Al": [[3.914, 0.407, 3.698], [4.551, 1.168, 9.16], [3.444, 3.313, 7.892], [5.497, 4.326, 10.133], [1.73, 5.706, 2.6], [4.379, 7.002, 0.775], [10.081, 0.994, 6.598], [2.529, 8.312, 2.285], [0.961, 0.22, 3.573], [3.437, 2.317, 0.562], [10.137, 1.741, 9.057], [0.687, 3.847, 6.617]], "N": [[10.124, 2.388, 0.253], [6.37, 0.254, 6.689], [9.586, 7.883, 2.916], [9.67, 8.322, 8.082], [5.348, 0.103, 2.627], [4.477, 8.272, 2.251], [9.029, 8.703, 0.321], [7.972, 0.532, 1.268], [4.426, 4.612, 8.756], [4.153, 7.418, 9.526]], "O": [[7.236, 4.203, 10.158], [8.694, 1.356, 7.799], [2.525, 4.475, 3.546], [1.865, 8.864, 8.731], [0.302, 2.327, 7.54], [3.91, 0.094, 5.392], [6.972, 7.725, 2.625], [0.558, 9.4, 4.461], [7.369, 7.353, 6.577], [5.8, 5.93, 0.535], [6.488, 5.002, 5.966], [2.398, 3.795, 6.661], [6.146, 9.315, 0.421], [1.704, 1.762, 3.951], [2.842, 6.496, 1.506], [6.078, 9.114, 4.67], [10.475, 3.822, 5.016], [3.16, 2.305, 9.419], [4.302, 1.817, 7.357], [8.095, 5.755, 3.964], [4.017, 2.356, 3.191], [10.369, 0.065, 2.092], [9.932, 7.313, 5.559], [4.5, 0.923, 0.413], [6.631, 2.414, 2.364], [1.507, 7.156, 3.635], [6.237, 1.638, 9.036], [2.566, 10.1, 2.945], [4.657, 3.577, 1.059], [2.019, 2.772, 1.523], [0.44, 4.776, 1.842], [0.575, 10.221, 6.874], [7.628, 10.033, 9.095], [9.864, 1.301, 4.934], [4.183, 10.099, 8.303], [2.262, 6.152, 8.258], [5.793, 4.459, 3.496], [9.515, 2.463, 2.744], [7.918, 6.713, 9.499], [0.045, 0.09, 9.383], [7.512, 0.576, 4.049], [8.369, 5.902, 1.4], [5.394, 6.837, 4.588], [1.259, 4.307, 9.92], [8.53, 9.529, 5.882], [1.09, 8.53, 1.307], [10.532, 5.041, 7.693], [7.93, 3.234, 4.685], [3.428, 9.411, 0.309], [0.041, 6.594, 9.866], [4.709, 6.738, 7.053]], "Si": [[3.906, 6.177, 8.386], [2.417, 2.957, 3.215], [9.313, 7.56, 9.565], [0.63, 3.662, 0.715], [7.218, 0.731, 8.142], [3.364, 8.873, 9.304], [4.654, 0.368, 6.756], [9.459, 1.409, 1.508], [7.097, 4.601, 4.526], [4.806, 9.845, 1.22], [5.32, 3.27, 2.558], [5.99, 6.554, 6.104], [9.463, 2.769, 4.358], [10.139, 8.888, 1.608], [8.867, 8.053, 6.571], [0.889, 5.577, 8.892], [6.853, 0.82, 2.575], [7.139, 10.141, 5.294], [7.683, 9.781, 0.143], [0.134, 7.9, 4.243], [7.424, 5.714, 0.123], [0.433, 9.504, 8.283], [8.289, 6.805, 2.744], [5.654, 8.03, 3.512]]}}, "run_times": ["melt and quench on the learned potential PET-MAD-S 1.6 (with VASP's single points, to correct its pressure), 6 runs (97 to 100 atoms): 5,486 to 7,008 s each on 4 vCPUs (AMD EPYC).", "r²SCAN+rVV10 relaxation in VASP, 6 runs (97 to 100 atoms): 243 to 354 s each on 16 vCPUs (AMD EPYC, Intel Xeon).", "r²SCAN response to a field in VASP, 4 runs (100 atoms): 485 to 1,209 s each on 16 vCPUs (AMD EPYC, Intel Xeon).", "r²SCAN+rVV10 force constants in VASP, 4 runs (100 atoms): 512 to 665 s each on 16 vCPUs (AMD EPYC).", "r²SCAN+rVV10 elastic constants in VASP, 6 runs (97 to 100 atoms): 526 to 1,082 s each on 16 vCPUs (AMD EPYC, Intel Xeon).", "HSE06 levels in VASP, 4 runs (100 atoms): 117 to 153 s each on 16 vCPUs (AMD EPYC).", "r²SCAN optical spectrum in VASP, 4 runs (100 atoms): 349 to 1,001 s each on 16 vCPUs (AMD EPYC, Intel Xeon).", "r²SCAN response to a field in VASP (again, by damped steps, as the Born charges had missed their sum rule) (100 atoms): 1,673 s on 16 vCPUs (AMD EPYC)."]}